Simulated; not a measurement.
{"formula": "Ce3Ni2B2N3", "space_group": "I4/mmm", "property": "a calculation that gave no result", "of": {"calculation": "a slab", "settings": {"faces": 3, "most_electrons": 2100, "hybrid_electrons": 1200, "states": true, "thickness": 12, "hybrid": false}, "face": "(1 0 3)", "cut": "2 of 2"}, "method": {"name": "a slab, for the crystal as relaxed in r²SCAN", "program": "dft"}, "notes": ["The remaining notes are on the crystal's structure and ground state.", "r²SCAN leaves the 4f electron of trivalent Ce at the Fermi level, which can make an insulator a metal. A partly filled 4f shell has several states in r²SCAN, and a calculation can end in one that is up to 0.1 eV per atom above the lowest.", "r²SCAN can give a metal moments that are too large, or that the real one lacks, and can choose the wrong order."], "caution": "Some of these results are doubtful; see the notes after them.", "structure": {"cell": {"a": 3.577, "c": 20.243}, "sites": [["Ce", "2a", 0, 0, 0], ["Ce", "4e", 0, 0, 0.3724], ["Ni", "4d", 0, 0.5, 0.25], ["B", "4e", 0, 0, 0.1923], ["N", "2b", 0, 0, 0.5], ["N", "4e", 0, 0, 0.1198]], "relaxed_in": "r²SCAN", "starting_structure": "a calculated one from the Materials Project"}, "ground_state": {"method": "r²SCAN", "program": "dft", "energy_above_hull_meV_per_atom": 0, "magnetic_order": "ferromagnetic", "kind_of_order_is_decided_in_this_method": false}, "notes_on_the_results": {"notes": ["Those differ slightly, which adds to the error of any difference between the runs, and can by itself fail a check.", "The slab of (1 0 3) gave no values. A run needed more time or memory than it was given.", "The remaining notes are on the crystal's structure and ground state.", "The magnetic order is undecided, since the lowest states are too close to rank with confidence."]}, "run_times": {"this_calculation": ["The learned potential PET-OMat, first guess at the structure, which DFT may not use (10 atoms): 7 s on 4 vCPUs (Intel Xeon).", "The learned potential PET-OMat, screening and relaxations of candidate slabs, 4 runs: from 65 s (at most 96 atoms, 1 face) to 3.2 min (at most 96 atoms, 12 faces) on 16 vCPUs (AMD EPYC), summing to 7.2 min.", "r²SCAN relaxation in a fixed cell, 4 runs (spin-polarised, cell with vacuum): from 43 s (20 atoms, 121 k-points, 4 steps) to 15 min (40 atoms, 44 k-points, 7 steps) on 16 vCPUs (Intel Xeon), summing to 37 min.", "r²SCAN single point, 8 runs (spin-polarised): from 73 s (20 atoms, 256 k-points, cell with vacuum) to 8.8 min (60 atoms, 48 k-points, cell with vacuum) on 16 vCPUs (Intel Xeon), summing to 37 min.", "r²SCAN relaxation in a fixed cell, with its SCF unconverged (80 atoms, 22 k-points, spin-polarised, cell with vacuum): 2.7 h on 16 vCPUs (Intel Xeon).", "r²SCAN relaxation in a fixed cell, out of memory (80 atoms, 22 k-points, spin-polarised, cell with vacuum): 3 s on 32 vCPUs (Intel Xeon).", "r²SCAN relaxation in a fixed cell (80 atoms, 22 k-points, spin-polarised, cell with vacuum, 9 steps): 6.0 h on 16 vCPUs (Intel Xeon).", "r²SCAN single point, with its SCF unconverged, 2 runs (80 atoms, 48 k-points, spin-polarised, cell with vacuum): 80 min to 1.8 h each on 32 vCPUs (Intel Xeon).", "r²SCAN single point, out of memory (80 atoms, 48 k-points, spin-polarised, cell with vacuum): 3 s on 32 vCPUs (Intel Xeon).", "Together these used 260 vCPU-hours."]}}